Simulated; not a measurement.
{"formula": "Ba2SiSe4", "space_group": "P2_1/m", "property": "electronic permittivity and Born charges", "method": {"name": "HSE06 perturbation theory, with the ions held, on the structure from r²SCAN+rVV10", "program": "dft", "known_error": "In our tests of HSE06 on 19 crystals without moments, the electronic permittivity was typically 2% from the measured one, and at worst 35% too low."}, "notes": ["Those differ slightly, which adds to the error of any difference between the runs, and can by itself fail a check.", "The indices and the reflectance, at normal incidence, hold well below the gap and above the vibrations, and the polarisability is by Clausius and Mossotti's relation. A single permittivity is a mean over directions, and the single index and the reflectance follow from the mean electronic permittivity. The principal indices are listed lowest first, and the birefringence is their spread.", "Tensors have x along a and y in the plane of a and b, and a Born tensor is that of the atom at its site's listed position, with a row for each direction of the field. An element's sites are numbered in the structure's order.", "The structure's stability wasn't tested in HSE06.", "The remaining notes are on the crystal's structure and ground state.", "The gap in r²SCAN+rVV10 is typically 20 to 30% too narrow, by our tests."], "caution": "Some of these results are doubtful; see the notes after them.", "values": {"electronic_permittivity": 5.07, "refractive_index": 2.25, "principal_refractive_indices": [2.224, 2.265, 2.269], "birefringence": 0.045, "reflectance_below_the_gap": 0.148, "electronic_polarisability_Å3_per_formula_unit": 28.9, "electronic_permittivity_tensor": [[5.0, 0, -0.09], [0, 5.13, 0], [-0.09, 0, 5.09]], "born_charges_e": [{"site": "Ba1", "mean": 2.52, "tensor": [[2.79, 0, -0.21], [0, 2.48, 0], [-0.03, 0, 2.28]]}, {"site": "Ba2", "mean": 2.9, "tensor": [[2.63, 0, 0.04], [0, 2.75, 0], [-0.15, 0, 3.32]]}, {"site": "Si", "mean": 2.34, "tensor": [[2.35, 0, -0.23], [0, 2.19, 0], [-0.21, 0, 2.48]]}, {"site": "Se1", "mean": -2.07, "tensor": [[-2.56, 0, 0.72], [0, -1.64, 0], [0.72, 0, -2.01]]}, {"site": "Se2", "mean": -2.0, "tensor": [[-1.78, 0, -0.28], [0, -1.55, 0], [-0.38, 0, -2.67]]}, {"site": "Se3", "mean": -1.84, "tensor": [[-1.71, -0.08, -0.02], [-0.08, -2.11, -0.09], [0.02, -0.02, -1.71]]}]}, "structure": {"cell": {"a": 6.878, "b": 7.03, "c": 9.194, "beta": 109.24}, "sites": [["Ba", "2e", 0.2088, 0.25, 0.0415], ["Ba", "2e", 0.2956, 0.25, 0.5813], ["Si", "2e", 0.8007, 0.25, 0.2148], ["Se", "2e", 0.589, 0.25, 0.3595], ["Se", "2e", 0.6444, 0.25, 0.9534], ["Se", "4f", 0.0112, 0.5052, 0.277]], "relaxed_in": "r²SCAN+rVV10", "starting_structure": "a calculated one from the Materials Project"}, "ground_state": {"method": "r²SCAN+rVV10", "program": "dft", "energy_above_hull_meV_per_atom": 0, "magnetic_order": "none"}, "notes_on_the_results": {"notes": ["The field's k-mesh was a little too coarse. So HSE06's response is corrected by two thirds of the change that r²SCAN shows from that mesh to a converged one, since HSE06's electronic permittivity changed by about that share in our tests. Uncorrected, the mean electronic permittivity is 4.98.", "The remaining notes are on the crystal's structure and ground state.", "Learned potentials relaxed some other structures of this formula and put them higher, and DFT didn't calculate them, so one may still be lower."]}, "run_times": {"this_property": ["HSE06 single point (14 atoms, 12 k-points): 17 s on 16 vCPUs (AMD EPYC).", "HSE06 DFPT permittivity and Born charges with their ground state (14 atoms, 12 k-points): 8.4 min on 32 vCPUs (AMD EPYC).", "r²SCAN DFPT permittivity and Born charges with their ground state (14 atoms, 12 k-points): 62 s on 16 vCPUs (AMD EPYC).", "r²SCAN DFPT permittivity and Born charges with their ground state (14 atoms, 36 k-points, 96-point k-mesh for the density and further k-points of its own for the field's response): 99 s on 16 vCPUs (AMD EPYC).", "Together these used 5.3 vCPU-hours."]}}